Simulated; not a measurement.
{"formula": "Sr2ScWO6", "space_group": "R-3", "property": "electric field gradients and quadrupole couplings", "method": {"name": "r²SCAN+U (U = 3 eV on W)", "program": "dft", "known_error": "In our tests on 74 crystals, none a known magnet or with a U, 83 quadrupole couplings lay typically 10% from the measured ones, but small ones can be far off, and in four salts with nearly degenerate d orbitals Fe's Mössbauer splittings were mostly 1.6 to 3 times too large."}, "notes": ["The gradients are for atoms at rest. Vzz is the tensor's principal value of largest size. A coupling is the size of eQVzz/h, for the isotope's tabulated quadrupole moment Q (Stone, IAEA, INDC(NDS)-0833, 2021).", "Spin–orbit coupling is left out, which can move the gradients at and beside W. In our tests it moved some heavy elements' by next to nothing, and Bi's in Bi₂Se₃ by over half.", "We haven't compared a gradient at W with measurement, so the known error doesn't cover it.", "The gradients are those of the magnetic state, whose order, uneven filling of the orbitals or slight distortion can give a site a gradient or an asymmetry that the structure's symmetry forbids. Where it makes a site's atoms differ, the largest is given. An NQR line leaves out the hyperfine field of that order, which would split it.", "The remaining notes are on the crystal's structure and ground state.", "The gap in r²SCAN+U may be too narrow, but a U on Mo or W can also open a gap in a crystal that is really a metal.", "The magnetic orders were compared without spin–orbit coupling, which is strong on W, and can change which is lowest.", "r²SCAN+U can choose the wrong magnetic order, or give one to a crystal that really has none.", "A U can give moments to a compound with one d electron that really has none, as it does the metal SrVO₃, and VO₂, whose ions really pair.", "With a U, an order of the d orbitals can distort a crystal far more than it really does."], "caution": "The crystal's structure or ground state is in some doubt; see the notes after the results.", "values": {"sites": {"Sr": {"Vzz_1e21_V_per_m2": 2.19, "asymmetry": 0.02, "isotope": "87Sr", "quadrupole_coupling_size_MHz": 16.2, "highest_NQR_line_MHz": 2.7}, "Sc": {"Vzz_1e21_V_per_m2": 0.58, "asymmetry": 0.01, "Vzz_axis": "along c", "isotope": "45Sc", "quadrupole_coupling_size_MHz": 3.08, "highest_NQR_line_MHz": 0.659}, "W": {"Vzz_1e21_V_per_m2": -26.1, "asymmetry": 0.01}, "O": {"Vzz_1e21_V_per_m2": 1.83, "asymmetry": 0.55, "isotope": "17O", "quadrupole_coupling_size_MHz": 1.13, "highest_NQR_line_MHz": 0.323}}}, "structure": {"cell": {"a": 5.735, "c": 13.625}, "sites": [["Sr", "6c", 0, 0, 0.251], ["Sc", "3a", 0, 0, 0], ["W", "3b", 0, 0, 0.5], ["O", "18f", 0.0079, 0.4502, 0.2467]], "relaxed_in": "r²SCAN+U (U = 3 eV on W)", "starting_structure": "a calculated one, made by putting other elements into a structure from the Materials Project or the Crystallography Open Database and relaxing it with the learned potential PET-OMat"}, "ground_state": {"method": "r²SCAN+U", "program": "dft", "energy_above_hull_meV_per_atom": 0, "magnetic_order": "antiferromagnetic"}, "notes_on_the_results": {"notes": ["The remaining notes are on the crystal's structure and ground state.", "The crystal's relaxation began in space group I4/m with 10 atoms in the primitive cell, and didn't keep that symmetry.", "The lowest calculated mixture of competing phases rests on the fitted energy of W, with which that metal's compounds are usually off by 0.1 eV for each of its atoms, and seldom by over 0.3. Alloys and other metal-rich compounds of W are left out in r²SCAN+U, and one of them might lower the mixture.", "The electrons with a U may settle in several states, and this is the lowest that a search found in this cell."]}, "run_times": {"this_property": ["r²SCAN+U single point with electric field gradients (20 atoms, 180 k-points, spin-polarised): 43 s on 16 vCPUs (AMD EPYC)."]}}